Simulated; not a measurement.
{"formula": "ScPd6In8", "space_group": "R-3", "property": "orbital make-up of the electronic states", "method": {"name": "r²SCAN, with Löwdin's projections of the states", "program": "our DFT code", "known_error": "In our tests on 61 crystals, our DFT code and VASP agreed within 0.05 eV on a centre and 1 point on a share nine times in ten, but another choice of orbitals often changes a share by 10 to 60% of itself, and typically moves a centre by 0.1 eV, or by 0.3 for an early metal's d and 0.7 for a metal's p."}, "notes": ["Our DFT code projects the states on free atoms' orbitals, made orthogonal by Löwdin's method, and our own script averages over energy, so counts and shares are approximate.", "A shell's centre is the mean energy of the middle 80% of its filled states, over all its element's atoms, and its marks are the means around their 10% and 90% points. Its count includes its share of the bonds, so a formally empty shell has one too.", "Energies are from the Fermi level, and states are counted down to −12 eV, or −17 for Sc 3d, In 5s and In 5p. A shell may have gaps between its marks, so its centre is a mean and needn't be a level. Weight in a distant band can pull a mark far out, and the centre too.", "Densities of states are of both spins, and are converged to about 5%, except beside narrow peaks and in dips. Those at the Fermi level are averaged over about 0.1 eV, so beside a steep edge they take in its tail.", "The rest of the states lies in shells that aren't named, such as most elements' outer s, or in no orbital, as between the atoms. Most metals' empty p shells aren't projected on, so their neighbours' counts and shares take in part of that weight.", "The d shell of Sc is wide enough to take in part of the neighbours' states, so its weight in the filled states and at the Fermi level can be too high.", "These states are calculated without spin–orbit coupling, which would split In 5p."], "structure": {"cell": {"a": 7.914, "c": 16.581}, "sites": [["Sc", "3a", 0, 0, 0], ["Pd", "18f", 0.0001, 0.3324, 0.9506], ["In", "6c", 0, 0, 0.3328], ["In", "18f", 0.0028, 0.327, 0.1187]], "relaxed_in": "r²SCAN", "starting_structure": "a calculated one from the Alexandria database"}, "values": {"filled_shells": {"Sc 3d": {"electrons_per_atom": 1.6, "centre_eV": -2.82, "lower_mark_eV": -5.6, "upper_mark_eV": -0.5}, "Pd 4d": {"electrons_per_atom": 9.3, "centre_eV": -3.58, "lower_mark_eV": -4.9, "upper_mark_eV": -2.3}, "In 5s": {"electrons_per_atom": 1.1, "centre_eV": -6.15, "lower_mark_eV": -8.6, "upper_mark_eV": -1.7}, "In 5p": {"electrons_per_atom": 2.0, "centre_eV": -3.39, "lower_mark_eV": -7.2, "upper_mark_eV": -0.7}}, "states_at_the_fermi_level_per_eV_per_atom": 0.27, "mean_states_per_eV_per_atom_in_ranges_from_the_fermi_level": {"−1.5 to 0 eV": 0.37, "−0.3 to 0 eV": 0.28, "0 to 0.3 eV": 0.29, "0 to 1.5 eV": 0.4}, "shares_at_the_fermi_level_percent": {"In 5p": 51, "Pd 4d": 20, "In 5s": 10, "Sc 3d": 9, "the rest": 9}, "states_at_the_fermi_level_per_eV_per_atom_of_its_element": {"Sc 3d": 0.37, "Pd 4d": 0.14, "In 5s": 0.052, "In 5p": 0.26}}, "ground_state": {"method": "r²SCAN", "program": "our DFT code", "energy_above_hull_meV_per_atom": 5, "magnetic_order": "none"}, "notes_on_the_results": {"notes": ["Within 1.5 eV of the Fermi level the density of states, per eV and atom and averaged over about 0.1 eV, is highest (0.87) at +1.45 eV. Within 1.5 eV of the Fermi level it is lowest (0.27) at the Fermi level."]}, "run_times": {"this_property": ["Our DFT code, r²SCAN single point with density of states (15 atoms, 6×6×6 k-mesh, 11×11×11 k-mesh for the density of states): 49 s on 16 vCPUs (AMD EPYC)."]}}